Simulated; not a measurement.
{"material": "Pm-3m LaMg(111) on P6₃/mmc Hf(0001)", "family": "joints between two conductors", "design": {"substrate": "Hf", "film": "LaMg", "fit": 1}, "method": "One abrupt interface between two stoichiometric slabs in vacuum, at 0 K, with the film strained to the substrate. Indices are on the axes of each space group's standard setting. Each crystal was relaxed beforehand in r²SCAN+rVV10 in VASP. The learned potential PET-MAD ranked its faces and endings, and with D3 chose the arrangement, and but for magnetic metals and some other magnets set the film's thinning and inner displacements and each slab's far face, which DFT holds as they are. r²SCAN+rVV10 in our DFT code (PAW, 480 eV, dipole correction) relaxed up to 6 Å on each side of the interface, and the same atoms of each slab alone, for up to three pairs of endings. The values are those of the pair with the highest work of separation less the cost of its two cuts, which is the potential's less what the bare slabs gain in DFT.", "check_against_measurements": {"summary": "The works were compared with published values for 30 pairs. The 6 pairs of solid elements, whose values rest on estimated surface energies, were 0.27 J/m² off (root mean square), but the 24 of a metal on a carbide, nitride or boride, mostly measured as liquid drops and then raised by 28% (the median by which the solid metals' calculated surface energies exceed their liquids' measured surface tensions), were 1.3 J/m² too high on average, and their differences hardly beat predicting none (1.15 against 1.26 J/m²). The work functions of 41 faces, nearly all of elements, were 0.31 eV off, and 0.11 eV too low on average. Works between other compounds, and the distance, are unchecked. About a fifth of the library was added after this comparison: most of its magnets, ordered alloys and semimetals, every crystal of over 24 atoms, and those with Pr, Nd or a noble gas.", "properties": {"work of separation": {"bar": "missed, with an error in a change of 1.18 J/m², against a bar of 0.45 and 1.44 for predicting no change", "least_change_taken_as_resolved": "1.45 J/m²"}, "contact potential": {"bar": "missed, with an error in a change of 0.41 eV, against a bar of 0.30 and 0.82 for predicting no change", "least_change_taken_as_resolved": "0.45 eV"}}}, "warnings": ["Nothing tests how far the two crystals would react in time, or whether this interface could be grown. Other faces, endings or oxygen contents can give very different values."], "substrate": {"formula": "Hf", "space_group": "P6_3/mmc", "lattice_lengths_A": [3.183, 3.183, 5.022], "face": "(0001)", "cells_in_the_ending": 1, "outer_planes_before_relaxing": "Hf, Hf at 2.5 Å", "bare_work_function_eV": 4.63}, "film": {"formula": "LaMg", "space_group": "Pm-3m", "lattice_lengths_A": [3.963, 3.963, 3.963], "face": "(111)", "cells_in_the_ending": 1, "outer_planes_before_relaxing": "La, Mg at 1.1 Å, La at 2.3 Å", "on_the_relaxed_bare_face": "each element's outermost atom lies at a depth of 0.0 Å for La and 1.1 Å for Mg", "note": "The lattice lengths are the unstrained crystal's, and the bare levels the strained film's.", "bare_work_function_eV": 2.43}, "fit": "1 cell of LaMg(111) on 3 of Hf(0001), with [1-10] along [1-100], in 26.3 Å² and 27 atoms; the film is strained by −1.7% and −1.7% in the plane and +0.8% along its normal", "values": {"work_of_separation_J_per_m2": 2.35, "shortest_distance_across_A": 3.11, "contact_potential_eV": -2.2}, "standard_errors": {"work_of_separation_J_per_m2": 0.02, "contact_potential_eV": 0.53, "shortest_distance_across_A": 0.02}, "definitions": {"work_of_separation_J_per_m2": "The energy to part the interface into two relaxed slabs, with the film still strained.", "shortest_distance_across_A": "The shortest distance between an atom of the substrate and one of the film.", "contact_potential_eV": "The film's work function less the substrate's, on the bare faces that join.", "standard_errors": "Rough allowances for tied endings, a field in a slab, charge in r²SCAN's bands or a semimetal's gap on the k-mesh. They aren't statistical, and leave out the method's own error."}, "search": ["the learned potential PET-MAD, with D3's dispersion, relaxed 32 placings of 2 pairs of endings, and has a work of separation of 2.45 J/m² for this one", "Hf ends, before relaxing and in one cell of its face, in Hf, Hf at 2.5 Å", "LaMg ends, before relaxing and in one cell of its face, in La, Mg at 1.1 Å, La at 2.3 Å"], "other_endings": ["in the same DFT with LaMg ending in Mg, La at 1.1 Å, Mg at 2.3 Å, which ranks 0.04 J/m² behind: contact potential −1.14 eV and work of separation 2.31 J/m², with a bare work function of 3.49 eV for LaMg and Mg–Hf nearest across (its joined cell's furthest atom, of Mg, moved 0.35 Å)", "another pair of endings ties with the first, in this ranking or in the potential's alone, so its values could have come first"], "bonding": "shortest distance across 3.11 Å (La–Hf, the film's atom first); contacts within 1.17 times their covalent radii and 0.7 Å of both atoms' shortest: La–Hf 11.4 per nm² at 3.11–3.13 Å, Mg–Hf 11.4 per nm² at 3.17–3.19 Å", "structure": {"cell_A": [[0.0, 5.513, 0.0], [-4.774, -2.756, 0.0], [0.0, 0.0, 38.4]], "symbols": "Hf Hf Hf Hf Hf Hf Hf Hf Hf Hf Hf Hf Hf Hf Hf Mg La Mg La Mg La Mg La Mg La Mg La", "substrate_atoms": 15, "positions_from_the_learned_potential_A": [[-1.59, 0.92, 7.22], [-3.18, 1.84, 9.65], [-1.59, 0.92, 12.21], [-3.18, 1.83, 14.77], [-1.47, 0.83, 17.22], [-3.19, -1.84, 7.22], [-0.0, 1.84, 9.65], [-3.18, -1.84, 12.21], [-0.0, 1.83, 14.73], [-3.18, -1.69, 17.22], [-0.0, 3.67, 7.22], [-1.59, 4.59, 9.65], [-4.77, 0.92, 12.21], [-1.59, 4.59, 14.72], [-0.14, 3.61, 17.22], [-1.61, -0.93, 31.18], [-0.02, 1.83, 30.25], [-3.2, 1.83, 29.36], [-1.61, -0.92, 28.01], [-0.01, 1.84, 26.86], [-3.19, 1.84, 25.76], [-1.6, -0.92, 24.61], [-0.02, 1.83, 23.26], [-3.2, 1.83, 22.62], [-1.6, 4.57, 20.78], [-0.0, 1.8, 19.82], [-3.18, 1.78, 19.61]], "relaxed_positions_A": [[-1.59, 0.92, 7.22], [-3.18, 1.84, 9.65], [-1.59, 0.92, 12.21], [-3.18, 1.83, 14.82], [-1.44, 0.81, 17.17], [-3.19, -1.84, 7.22], [-0.0, 1.84, 9.65], [-3.18, -1.84, 12.21], [-0.01, 1.84, 14.67], [-3.18, -1.65, 17.15], [-0.0, 3.67, 7.22], [-1.59, 4.59, 9.65], [-4.77, 0.92, 12.21], [-1.6, 4.6, 14.67], [-0.18, 3.58, 17.17], [-1.6, -0.94, 31.24], [-0.01, 1.82, 30.31], [-3.19, 1.82, 29.43], [-1.6, -0.93, 28.07], [-0.0, 1.82, 26.92], [-3.19, 1.82, 25.83], [-1.6, -0.93, 24.67], [-0.0, 1.82, 23.34], [-3.18, 1.82, 22.64], [-1.58, 4.59, 20.92], [0.0, 1.84, 19.81], [-3.18, 1.85, 19.53]], "largest_force_eV_per_A": 0.034}, "run_times": ["structure search with the learned potential PET-MAD and D3 (27 atoms): 90 s on 16 vCPUs (AMD EPYC).", "r²SCAN+rVV10 relaxation of a slab in our DFT code, 5 runs (12 to 27 atoms): 23 to 123 s each on 16 vCPUs (AMD EPYC).", "r²SCAN+rVV10 single point of a slab in our DFT code, 5 runs (12 to 27 atoms): 17 to 177 s each on 16 vCPUs (AMD EPYC)."]}